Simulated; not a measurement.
{"series": "Sb in place of the X (X is the site's own atom), at the dangling bond that H110 leaves in a stack of SiO₂ on Si(001) (model 3), and in stacks of the same bonding, by the channel's share of Ge", "what_changes": "the channel's share of Ge", "about": "These values are gathered from the members' own records, and the series may have further members that aren't given here. A pair of members is compared in the methods that have both. The methods disagree on it if two put it in opposite orders, each by more than any stated margin, and it's otherwise too close to tell if one is within that margin. Signs are counted likewise. A percentage is null where the mean size is within the margin. Agreement between methods doesn't show that they're right.", "quantities": [{"quantity": "the energy that passivation takes up, in eV, with atoms exchanged with their elements and the Fermi level at mid-gap in the material that each member names", "methods_and_checks": [{"for": ["25%: a dangling bond on Si, backed by three Si, with Si₀.₇₅Ge₀.₂₅"], "about": "Plane-wave PAW DFT, with waves that fade out about a cutoff of 510 eV and end at 561, the one k-point (¼, ¼, ¼) and 0.01 eV of Gaussian smearing. The meta-GGA r²SCAN and the screened hybrid HSE06 each relaxed all the atoms, at a fixed lattice. The learned potential PET-MAD proposed the forms. Each defect is in its lowest held charge, and a group such as OH is whole unless a note says otherwise. A layer's band edges are calculated apart, in the same functional on a k-mesh, and lined up by the potential at its inner atoms. They are the bulk material's, and lack a thin layer's confinement, though a monolayer's are those of the lone sheet. A crystal's have r²SCAN's shift from spin–orbit coupling, which nothing else has, and a glass's lie in the tails of its bands. Against 10 measured activation energies of H₂'s reaction with dangling bonds and of the H's loss, with zero-point terms, HSE06 was 0.35 eV off on average (16% of their size). That missed our marks, but beat predicting no change between like cases. The others' mean misses were: HISS 0.36 eV (17%), r²SCAN 0.39 eV (18%). At the Si and Ge of a channel, its barriers counted from H₂ in the gas were on average 0.33 eV too low (21%), and its energies to free an H atom 0.48 eV too high (18%). Some of the measured barriers count from H₂ dissolved in the oxide, which could move that first error by 0.1 eV (6%) either way. Those are all in Si, SiGe, SiC or SiO₂, and no other material's, passivant's or step's energy was checked. r²SCAN's anharmonic X–H stretches were on average 2.6% from 12 measured ones, some of them on free surfaces. That failed our check, as it did no better between like cases than predicting no change. Against 10 measured levels of dangling bonds at Si and SiC under SiO₂, HSE06 was 0.58 eV off on average (28% of the gap). That failed our check, as it did no better between like cases than predicting no change. On Si its +1/0 levels were on average 0.31 eV too low (28%), and its 0/−1 levels 0.13 eV too high (12%). On SiC those of a C adatom over a second-layer C, which may not be the measured centre, were 2.01 eV too high (62%). Against 46 measured levels of main-group defects in bulk crystals, placed in the middle of such stacks' channels, HSE06 gave a value for 43, and was 0.13 eV off on average (7% of the gap). That missed our marks, but beat predicting no change between like cases. Against 24 measured levels of transition metals placed likewise, HSE06 was 0.18 eV off on average (13% of the gap). That passed our check. Against 9 measured levels in insulators, which are less surely assigned, HSE06 gave a value for 7, and was 0.54 eV off on average (8% of the insulator's calculated gap), mostly too low. That missed our marks, but beat predicting no change between like cases. Against 36 measured valence offsets at insulators, HSE06 was 0.73 eV off on average (36% of their size), mostly too low. That missed our marks, but beat predicting no change between like cases. HSE06's isotropic hyperfine couplings were a median of 22% from 9 measured ones. That missed our marks, but beat predicting no change between like cases. On SiO₂ on strained Si₀.₇₅Ge₀.₂₅(001): The disorder of so small a cell leaves a built-in field of about 0.5 V/nm in the film, in HSE06, which shifts its levels with depth. The alloy's order has two planes of pure Si and two of half Ge in turn, which a trend with depth will follow. The three planes beside interface 2 have no Ge."}, {"for": ["50%: a dangling bond on Si, backed by two Si and one Ge, with Si₀.₅Ge₀.₅"], "about": "Plane-wave PAW DFT, with waves that fade out about a cutoff of 510 eV and end at 561, the one k-point (¼, ¼, ¼) and 0.01 eV of Gaussian smearing. The meta-GGA r²SCAN and the screened hybrid HSE06 each relaxed all the atoms, at a fixed lattice. The learned potential PET-MAD proposed the forms. Each defect is in its lowest held charge, and a group such as OH is whole unless a note says otherwise. A layer's band edges are calculated apart, in the same functional on a k-mesh, and lined up by the potential at its inner atoms. They are the bulk material's, and lack a thin layer's confinement, though a monolayer's are those of the lone sheet. A crystal's have r²SCAN's shift from spin–orbit coupling, which nothing else has, and a glass's lie in the tails of its bands. Against 10 measured activation energies of H₂'s reaction with dangling bonds and of the H's loss, with zero-point terms, HSE06 was 0.35 eV off on average (16% of their size). That missed our marks, but beat predicting no change between like cases. The others' mean misses were: HISS 0.36 eV (17%), r²SCAN 0.39 eV (18%). At the Si and Ge of a channel, its barriers counted from H₂ in the gas were on average 0.33 eV too low (21%), and its energies to free an H atom 0.48 eV too high (18%). Some of the measured barriers count from H₂ dissolved in the oxide, which could move that first error by 0.1 eV (6%) either way. Those are all in Si, SiGe, SiC or SiO₂, and no other material's, passivant's or step's energy was checked. r²SCAN's anharmonic X–H stretches were on average 2.6% from 12 measured ones, some of them on free surfaces. That failed our check, as it did no better between like cases than predicting no change. Against 10 measured levels of dangling bonds at Si and SiC under SiO₂, HSE06 was 0.58 eV off on average (28% of the gap). That failed our check, as it did no better between like cases than predicting no change. On Si its +1/0 levels were on average 0.31 eV too low (28%), and its 0/−1 levels 0.13 eV too high (12%). On SiC those of a C adatom over a second-layer C, which may not be the measured centre, were 2.01 eV too high (62%). Against 46 measured levels of main-group defects in bulk crystals, placed in the middle of such stacks' channels, HSE06 gave a value for 43, and was 0.13 eV off on average (7% of the gap). That missed our marks, but beat predicting no change between like cases. Against 24 measured levels of transition metals placed likewise, HSE06 was 0.18 eV off on average (13% of the gap). That passed our check. Against 9 measured levels in insulators, which are less surely assigned, HSE06 gave a value for 7, and was 0.54 eV off on average (8% of the insulator's calculated gap), mostly too low. That missed our marks, but beat predicting no change between like cases. Against 36 measured valence offsets at insulators, HSE06 was 0.73 eV off on average (36% of their size), mostly too low. That missed our marks, but beat predicting no change between like cases. HSE06's isotropic hyperfine couplings were a median of 22% from 9 measured ones. That missed our marks, but beat predicting no change between like cases. For SiO₂ on strained Si₀.₅Ge₀.₅(001), the HSE06 barrier for electrons from Si₀.₅Ge₀.₅ into amorphous SiO₂, as a mean over its interfaces, is 0.70 eV (23%) under one laboratory's measurement. On SiO₂ on strained Si₀.₅Ge₀.₅(001): The disorder of so small a cell leaves a built-in field of about 0.5 V/nm in the film, in HSE06, which shifts its levels with depth."}], "members": [{"member": "25%: a dangling bond on Si, backed by three Si, with Si₀.₇₅Ge₀.₂₅", "HSE06": -1.05, "HISS": -1.14, "r²SCAN": -1.04}, {"member": "50%: a dangling bond on Si, backed by two Si and one Ge, with Si₀.₅Ge₀.₅", "HSE06": -1.06, "HISS": -1.15, "r²SCAN": -1.03}], "agreement": {"margin": 0.05, "all methods": {"on_each_member's_sign": {"agree": 2, "disagree": 0}, "on_each_pair's_order": {"agree": 0, "disagree": 0, "too_close_to_tell": 1}}, "HISS against HSE06": {"on_each_member's_sign": {"agree": 2, "disagree": 0}, "on_each_pair's_order": {"agree": 0, "disagree": 0, "too_close_to_tell": 1}, "mean_difference": -0.09, "mean_absolute_difference_as_percent_of_the_mean_size": 8.5, "mean_absolute_difference_in_changes_between_members_as_percent_of_their_mean_size": null}, "r²SCAN against HSE06": {"on_each_member's_sign": {"agree": 2, "disagree": 0}, "on_each_pair's_order": {"agree": 0, "disagree": 0, "too_close_to_tell": 1}, "mean_difference": 0.02, "mean_absolute_difference_as_percent_of_the_mean_size": 1.9, "mean_absolute_difference_in_changes_between_members_as_percent_of_their_mean_size": null}}}]}